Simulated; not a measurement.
{"formula": "Ti5Ga4", "space_group": "P6_3/mcm", "property": "phonon spectrum", "method": {"name": "harmonic phonons by finite displacements in r²SCAN", "program": "Our DFT code for the forces and phonopy 4.13 for the interpolation, with our own scripts for the force constants and sums", "known_error": "In our tests of r²SCAN, 11 of 136 crystals with a measured structure had an imaginary mode, and in 7 crystals whose lowest mode was at 20i to 73i cm⁻¹, VASP's lay within 9 cm⁻¹ of it."}, "notes": ["The force constants are from frozen waves at 4 distinct wavevectors, on a superlattice that is at least 10 Å across.", "The electrons are smeared by 0.15 eV, which weakens any anomaly that comes from the Fermi surface.", "The zone's boundary is listed only where a wave doubles the cell.", "The k-points can move a metal's low modes far: in our tests a denser mesh raised one by half in one metal, and made a large imaginary one real in another.", "The spectrum is that of this magnetic state, and weak moments that the real metal lacks could hide an instability.", "The dispersion's lines are in the reciprocal axes of the conventional cell, and run from Γ up to the wave that doubles the primitive cell. A point with * is interpolated, which is least sure for the lowest branches, and can make a real mode imaginary.", "A negative frequency is an imaginary one.", "The remaining notes are on the crystal's structure and ground state.", "r²SCAN can give a metal moments that are too large, or that the real one lacks, and can choose the wrong order."], "caution": "Some of these results are doubtful; see the notes after them.", "values": {"has_imaginary_modes": true, "most_imaginary_frequency_cm-1": -45, "most_imaginary_at": "M", "highest_frequency_cm-1": 320, "optical_frequencies_at_gamma_cm-1": [47, 47, 73, 73, 102, 102, 105, 116, 116, 126, 138, 142, 143, 152, 153, 153, 154, 154, 162, 162, 185, 193, 196, 196, 197, 208, 208, 213, 219, 219, 221, 221, 223, 223, 228, 228, 231, 233, 240, 243, 245, 245, 251, 251, 258, 266, 271, 271, 298, 298, 320], "frequencies_at_zone_boundary_cm-1": {"M": [-45, 21, 65, 68, 79, 80, 81, 85, 95, 95, 95, 112, 113, 144, 146, 148, 149, 150, 152, 153, 167, 176, 178, 182, 188, 189, 193, 205, 205, 205, 206, 208, 209, 217, 220, 220, 223, 227, 229, 237, 239, 243, 244, 245, 246, 253, 254, 254, 258, 268, 273, 299, 300, 312], "L": [33, 33, 74, 74, 82, 82, 105, 105, 129, 129, 131, 131, 133, 133, 138, 138, 142, 142, 151, 151, 163, 163, 172, 172, 189, 189, 198, 198, 209, 209, 211, 211, 215, 215, 222, 222, 223, 223, 230, 230, 234, 234, 243, 243, 248, 248, 253, 253, 287, 287, 291, 291, 292, 292], "A": [70, 70, 70, 70, 96, 96, 96, 96, 106, 106, 129, 129, 129, 129, 138, 138, 150, 150, 163, 163, 164, 164, 164, 164, 191, 191, 191, 191, 212, 212, 212, 212, 214, 214, 216, 216, 232, 232, 235, 235, 235, 235, 244, 244, 244, 244, 263, 263, 285, 285, 285, 285, 292, 292]}, "dispersion_cm-1": {"(ζ, 0, 0)": {"ζ = 0": [0, 0, 0, 47, 47, 73, 73, 102, 102, 105, 116, 116, 126, 138, 142, 143, 152, 153, 153, 154, 154, 162, 162, 185, 193, 196, 196, 197, 208, 208, 213, 219, 219, 221, 221, 223, 223, 228, 228, 231, 233, 240, 243, 245, 245, 251, 251, 258, 266, 271, 271, 298, 298, 320], "ζ = 1/4*": [-33, 42, 50, 54, 65, 75, 80, 83, 84, 107, 107, 111, 122, 134, 145, 149, 151, 152, 153, 156, 165, 170, 177, 181, 186, 192, 195, 200, 204, 206, 208, 210, 210, 218, 223, 224, 225, 229, 231, 239, 239, 240, 241, 242, 244, 253, 253, 258, 261, 270, 270, 299, 299, 316], "ζ = 1/2": [-45, 21, 65, 68, 79, 80, 81, 85, 95, 95, 95, 112, 113, 144, 146, 148, 149, 150, 152, 153, 167, 176, 178, 182, 188, 189, 193, 205, 205, 205, 206, 208, 209, 217, 220, 220, 223, 227, 229, 237, 239, 243, 244, 245, 246, 253, 254, 254, 258, 268, 273, 299, 300, 312]}, "(ζ, ζ, 0)": {"ζ = 0": [0, 0, 0, 47, 47, 73, 73, 102, 102, 105, 116, 116, 126, 138, 142, 143, 152, 153, 153, 154, 154, 162, 162, 185, 193, 196, 196, 197, 208, 208, 213, 219, 219, 221, 221, 223, 223, 228, 228, 231, 233, 240, 243, 245, 245, 251, 251, 258, 266, 271, 271, 298, 298, 320], "ζ = 1/3*": [-37, 51, 51, 58, 58, 68, 92, 92, 98, 98, 105, 126, 126, 126, 128, 150, 150, 153, 158, 158, 165, 173, 176, 176, 188, 188, 198, 199, 200, 200, 205, 212, 214, 216, 216, 221, 221, 236, 236, 236, 236, 241, 241, 246, 250, 250, 254, 254, 258, 270, 270, 300, 300, 310], "ζ = 1/2": [-45, 21, 65, 68, 79, 80, 81, 85, 95, 95, 95, 112, 113, 144, 146, 148, 149, 150, 152, 153, 167, 176, 178, 182, 188, 189, 193, 205, 205, 205, 206, 208, 209, 217, 220, 220, 223, 227, 229, 237, 239, 243, 244, 245, 246, 253, 254, 254, 258, 268, 273, 299, 300, 312]}, "(0, 0, ζ)": {"ζ = 0": [0, 0, 0, 47, 47, 73, 73, 102, 102, 105, 116, 116, 126, 138, 142, 143, 152, 153, 153, 154, 154, 162, 162, 185, 193, 196, 196, 197, 208, 208, 213, 219, 219, 221, 221, 223, 223, 228, 228, 231, 233, 240, 243, 245, 245, 251, 251, 258, 266, 271, 271, 298, 298, 320], "ζ = 1/8*": [-8, -8, 50, 54, 54, 77, 77, 102, 102, 103, 122, 122, 130, 136, 138, 141, 148, 148, 156, 156, 157, 161, 161, 189, 195, 195, 195, 196, 203, 203, 211, 218, 218, 222, 222, 226, 226, 231, 231, 232, 233, 240, 243, 245, 245, 249, 249, 261, 266, 272, 272, 298, 298, 318], "ζ = 1/4*": [22, 22, 68, 68, 85, 85, 94, 100, 100, 100, 125, 134, 134, 136, 136, 137, 138, 141, 157, 157, 160, 160, 162, 189, 194, 194, 196, 196, 197, 205, 210, 212, 212, 225, 225, 229, 231, 231, 233, 233, 233, 236, 244, 244, 245, 245, 250, 267, 269, 274, 274, 295, 295, 312], "ζ = 1/2": [70, 70, 70, 70, 96, 96, 96, 96, 106, 106, 129, 129, 129, 129, 138, 138, 150, 150, 163, 163, 164, 164, 164, 164, 191, 191, 191, 191, 212, 212, 212, 212, 214, 214, 216, 216, 232, 232, 235, 235, 235, 235, 244, 244, 244, 244, 263, 263, 285, 285, 285, 285, 292, 292]}}, "density_of_states": {"bin_width_cm-1": 20, "percent_of_modes": [0, 1, 3, 4, 6, 6, 7, 8, 8, 7, 14, 12, 12, 4, 6, 1], "percent_imaginary": 0.6}, "mean_frequency_cm-1": null, "zero_point_energy_meV_per_atom": null, "vibrational_entropy_J_per_K_mol_atoms": null, "isochoric_heat_capacity_J_per_K_mol_atoms": null}, "structure": {"cell": {"a": 7.831, "c": 5.423}, "sites": [["Ti", "4d", "1/3", "2/3", 0], ["Ti", "6g", 0.2807, 0, 0.25], ["Ga", "2b", 0, 0, 0], ["Ga", "6g", 0.6196, 0, 0.25]], "relaxed_in": "r²SCAN", "starting_structure": "a measured one from the Crystallography Open Database"}, "ground_state": {"method": "r²SCAN", "program": "our DFT code", "energy_above_hull_meV_per_atom": 18, "magnetic_order": "ferromagnetic", "kind_of_order_is_decided_in_this_method": false}, "notes_on_the_results": {"notes": ["The imaginary modes weren't calculated again with more k-points, although too few can make one where the bands are steep.", "There are imaginary modes at 1 of the 4 wavevectors that were calculated. The lowest calculated mode is 45i cm⁻¹ at M. It has 61% of its kinetic energy on Ga and 39% on Ti, and moves the atoms mostly along c. So in r²SCAN the crystal would distort at 0 K, but that functional can invent such a mode in a magnetic metal. In our test it gave a stable ferromagnet (hcp Co) a mode of about 250i cm⁻¹ in two codes, where PBEsol has a real one at 266 cm⁻¹.", "The sums over the modes don't count as values, since they need every mode to be real. With every imaginary mode, which is 0.6% of all, taken as a real one of the same size, the sums over the zone give a mean frequency of 184 cm⁻¹, a zero-point energy of 34.1 meV per atom, and at 298 K an entropy of 31.5 and a heat capacity of 23.2 J/(K·mol of atoms).", "The forces are those of its calculated ferromagnetic order at 0 K.", "The remaining notes are on the crystal's structure and ground state.", "The magnetic order is undecided, since the lowest states are too close to rank with confidence."]}, "run_times": {"this_property": ["Our DFT code, r²SCAN single point, 30 runs (spin-polarised): from 40 s (18 atoms, 480 k-points) to 13 min (36 atoms, 240 k-points) on 16 vCPUs, summing to 3.3 h.", "phonopy, phonon spectrum and thermal properties from given force constants (18 atoms): 3 s on 4 vCPUs (AMD EPYC).", "phonopy, phonon density of states from given force constants (18 atoms): 2 s on 4 vCPUs (AMD EPYC).", "phonopy, phonon dispersion from given force constants (18 atoms): 2 s on 4 vCPUs (AMD EPYC).", "Together these used 52 vCPU-hours."]}}